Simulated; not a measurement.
{"formula": "Rb6OBr4", "space_group": "R-3c", "property": "infrared spectrum", "method": {"name": "r²SCAN+rVV10, from the harmonic vibrations at Γ and the Born charges, with the response to a field in r²SCAN", "program": "dft", "known_error": "In our tests of r²SCAN on 200 measured infrared and Raman lines of 41 crystals, half of the frequencies were within 1.6% and nine in ten within 7%, soft ones worst, but no intensity was compared with a measurement."}, "notes": ["By symmetry, the optical modes are 4A1g + 10Eg, seen in Raman spectra alone; 6A2u + 11Eu, seen in infrared spectra alone; and 5A1u + 6A2g, seen in neither.", "Only a few kinds of bond are examined in naming a mode's motion, so it may also stretch others.", "The lines are at their harmonic, transverse frequencies. Stability away from Γ wasn't calculated. Intensities are areas, averaged over directions and for a mole of the formula as it's written. A relative one has the largest as 100, and is null where symmetry forbids the line. Brackets give the direction of the field that is absorbed. Only the main shares of the kinetic energy are given.", "The remaining notes are on the crystal's structure and ground state.", "The gap in r²SCAN+rVV10 is typically 20 to 30% too narrow, by our tests."], "values": {"infrared_active_lines": 17, "strongest_line_cm-1": 255, "its_intensity_km_per_mol": 642, "total_intensity_km_per_mol": 1379, "highest_polar_longitudinal_frequency_cm-1": 291, "lines": [{"frequency_cm-1": 24, "symmetry": "Eg", "relative_intensity": null, "raman_active": true, "kinetic_energy": "Br 55%, Rb 45%"}, {"frequency_cm-1": 45, "symmetry": "A1g", "relative_intensity": null, "raman_active": true, "kinetic_energy": "Rb 53%, Br 47%"}, {"frequency_cm-1": 46, "symmetry": "Eu (⊥ c)", "relative_intensity": 0, "raman_active": false, "kinetic_energy": "Br 55%, Rb 45%"}, {"frequency_cm-1": 51, "symmetry": "A2u (∥ c)", "relative_intensity": 0, "raman_active": false, "kinetic_energy": "Rb 78%, Br 22%"}, {"frequency_cm-1": 51, "symmetry": "A2g", "relative_intensity": null, "raman_active": false, "kinetic_energy": "Rb 80%, Br 20%"}, {"frequency_cm-1": 52, "symmetry": "Eu (⊥ c)", "relative_intensity": 0, "raman_active": false, "kinetic_energy": "Rb 87%"}, {"frequency_cm-1": 54, "symmetry": "A1u", "relative_intensity": null, "raman_active": false, "kinetic_energy": "Br 52%, Rb 46%"}, {"frequency_cm-1": 55, "symmetry": "A2g", "relative_intensity": null, "raman_active": false, "kinetic_energy": "Br 53%, Rb 47%"}, {"frequency_cm-1": 57, "symmetry": "A1u", "relative_intensity": null, "raman_active": false, "kinetic_energy": "Rb 94%"}, {"frequency_cm-1": 57, "symmetry": "Eg", "relative_intensity": null, "raman_active": true, "kinetic_energy": "Br 63%, Rb 37%"}, {"frequency_cm-1": 60, "symmetry": "Eu (⊥ c)", "relative_intensity": 0, "raman_active": false, "kinetic_energy": "Br 91%"}, {"frequency_cm-1": 65, "symmetry": "Eg", "relative_intensity": null, "raman_active": true, "kinetic_energy": "Rb 82%, Br 18%"}, {"frequency_cm-1": 65, "symmetry": "Eg", "relative_intensity": null, "raman_active": true, "kinetic_energy": "Br 59%, Rb 41%"}, {"frequency_cm-1": 67, "symmetry": "Eu (⊥ c)", "relative_intensity": 6, "raman_active": false, "kinetic_energy": "Br 53%, Rb 46%"}, {"frequency_cm-1": 70, "symmetry": "A1g", "relative_intensity": null, "raman_active": true, "kinetic_energy": "Br 51%, Rb 49%"}, {"frequency_cm-1": 71, "symmetry": "A2g", "relative_intensity": null, "raman_active": false, "kinetic_energy": "Br 67%, Rb 33%"}, {"frequency_cm-1": 72, "symmetry": "Eg", "relative_intensity": null, "raman_active": true, "kinetic_energy": "Br 67%, Rb 33%"}, {"frequency_cm-1": 74, "symmetry": "A2u (∥ c)", "relative_intensity": 7, "raman_active": false, "kinetic_energy": "Br 62%, Rb 37%"}, {"frequency_cm-1": 75, "symmetry": "Eu (⊥ c)", "relative_intensity": 8, "raman_active": false, "kinetic_energy": "Rb 79%, Br 21%"}, {"frequency_cm-1": 79, "symmetry": "A1u", "relative_intensity": null, "raman_active": false, "kinetic_energy": "Rb 57%, Br 42%"}, {"frequency_cm-1": 82, "symmetry": "A2u (∥ c)", "relative_intensity": 0, "raman_active": false, "kinetic_energy": "Rb 77%, Br 22%"}, {"frequency_cm-1": 82, "symmetry": "Eg", "relative_intensity": null, "raman_active": true, "kinetic_energy": "Rb 89%"}, {"frequency_cm-1": 83, "symmetry": "Eg", "relative_intensity": null, "raman_active": true, "kinetic_energy": "Rb 87%"}, {"frequency_cm-1": 84, "symmetry": "Eu (⊥ c)", "relative_intensity": 0, "raman_active": false, "kinetic_energy": "Rb 65%, Br 35%"}, {"frequency_cm-1": 87, "symmetry": "Eg", "relative_intensity": null, "raman_active": true, "kinetic_energy": "Rb 54%, Br 46%"}, {"frequency_cm-1": 91, "symmetry": "A2u (∥ c)", "relative_intensity": 2, "raman_active": false, "kinetic_energy": "Br 86%"}, {"frequency_cm-1": 92, "symmetry": "Eu (⊥ c)", "relative_intensity": 3, "raman_active": false, "kinetic_energy": "Rb 57%, Br 43%"}, {"frequency_cm-1": 94, "symmetry": "Eu (⊥ c)", "relative_intensity": 6, "raman_active": false, "kinetic_energy": "Rb 78%, Br 21%"}, {"frequency_cm-1": 96, "symmetry": "A1g", "relative_intensity": null, "raman_active": true, "kinetic_energy": "Rb 98%"}, {"frequency_cm-1": 97, "symmetry": "Eg", "relative_intensity": null, "raman_active": true, "kinetic_energy": "Rb 76%, Br 24%"}, {"frequency_cm-1": 97, "symmetry": "A2g", "relative_intensity": null, "raman_active": false, "kinetic_energy": "Br 83%, Rb 17%"}, {"frequency_cm-1": 103, "symmetry": "Eu (⊥ c)", "relative_intensity": 13, "raman_active": false, "kinetic_energy": "Rb 67%, Br 32%"}, {"frequency_cm-1": 104, "symmetry": "Eg", "relative_intensity": null, "raman_active": true, "kinetic_energy": "Rb 57%, Br 43%"}, {"frequency_cm-1": 107, "symmetry": "A1u", "relative_intensity": null, "raman_active": false, "kinetic_energy": "Rb 99%"}, {"frequency_cm-1": 117, "symmetry": "A2g", "relative_intensity": null, "raman_active": false, "kinetic_energy": "Rb 93%"}, {"frequency_cm-1": 120, "symmetry": "A1g", "relative_intensity": null, "raman_active": true, "kinetic_energy": "Rb 100%"}, {"frequency_cm-1": 124, "symmetry": "A2u (∥ c)", "relative_intensity": 13, "raman_active": false, "kinetic_energy": "Br 69%, Rb 30%"}, {"frequency_cm-1": 127, "symmetry": "A2g", "relative_intensity": null, "raman_active": false, "kinetic_energy": "Br 70%, Rb 30%"}, {"frequency_cm-1": 255, "symmetry": "Eu (⊥ c)", "relative_intensity": 100, "raman_active": false, "kinetic_energy": "O 96%", "motion": "stretches Rb–O"}, {"frequency_cm-1": 256, "symmetry": "A2u (∥ c)", "relative_intensity": 54, "raman_active": false, "kinetic_energy": "O 96%", "motion": "stretches Rb–O"}, {"frequency_cm-1": 263, "symmetry": "Eu (⊥ c)", "relative_intensity": 2, "raman_active": false, "kinetic_energy": "O 95%", "motion": "stretches Rb–O"}, {"frequency_cm-1": 269, "symmetry": "A1u", "relative_intensity": null, "raman_active": false, "kinetic_energy": "O 96%", "motion": "stretches Rb–O"}]}, "structure": {"cell": {"a": 12.864, "c": 16.465}, "sites": [["Rb", "36f", 0.0253, 0.1823, 0.4041], ["O", "6b", 0, 0, 0], ["Br", "6a", 0, 0, 0.25], ["Br", "18e", 0.3711, 0, 0.25]], "relaxed_in": "r²SCAN+rVV10", "starting_structure": "a measured one from the Crystallography Open Database"}, "ground_state": {"method": "r²SCAN+rVV10", "program": "dft", "energy_above_hull_meV_per_atom": 0, "magnetic_order": "none"}, "notes_on_the_results": {"notes": ["The Born charges, as means over directions and each element's atoms, are 1.14 for Rb, −2.23 for O and −1.15 for Br."]}, "run_times": {"this_property": ["r²SCAN+rVV10 finite-difference Γ-point phonons with their ground state (22 atoms, 3×3×3 k-mesh): 1.7 min on 16 vCPUs (AMD EPYC).", "r²SCAN DFPT permittivity and Born charges with their ground state (22 atoms, 3×3×3 k-mesh, further k-points of its own for the field's response): 21 s on 16 vCPUs (AMD EPYC).", "Together these used 32 vCPU-minutes."]}}